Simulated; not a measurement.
{"formula": "SrSiN2", "space_group": "P2_1/c", "property": "point defect", "of": {"defect": "N vacancy", "site": ["N", "4e", 0.2932, 0.0899, 0.9162]}, "method": {"name": "DD-RSH-CAM supercell at one k-point, with the atoms held where r²SCAN left them after a search in PBEsol, and corrected for its size", "program": "VASP 6.6.1, with our DFT code for the band gap and the permittivities, and pydefect 0.10.1 for the correction", "known_error": "Seven anion vacancies' levels were 0.2 eV from measured ones on average."}, "notes": ["Charges from +3 to −1 were calculated, in a supercell of 64 atoms whose images lie 9.6 Å apart. There, at one mean-value k-point, away from Γ, VASP relaxed twelve defect structures with PBEsol, and then, with r²SCAN, the best at each charge that the defect held. A relaxation stops, often at its first step in the second functional, once it is predicted to gain under 4 meV more in the first or 8 meV in the second, and that gain is counted. One that runs out of steps may have up to 50 meV left. The size correction (after Kumagai and Oba) uses a static permittivity of 13.7 to 16.0 by axis. Of two sites it is on the one that is lowest at a charge of +3, by 0.33 eV in PBEsol. Its other charges were started only there, and on another site its levels may differ.", "The remaining notes are on the crystal's structure and ground state.", "The gap in r²SCAN is typically 20 to 30% too narrow, by our tests."], "structure": {"cell": {"a": 5.995, "b": 7.273, "c": 5.509, "beta": 113.49}, "sites": [["Sr", "4e", 0.1617, 0.0707, 0.3241], ["Si", "4e", 0.3926, 0.6413, 0.4343], ["N", "4e", 0.2819, 0.7274, 0.1188], ["N", "4e", 0.2932, 0.0899, 0.9162]], "relaxed_in": "r²SCAN", "starting_structure": "a measured one from the Crystallography Open Database"}, "values": {"host_band_gap_eV": 4.84, "stable_charges": [3, 2, 1, -1], "further_charges_may_be_stable": true, "transition_levels": [{"charges": "+3/+2", "above_valence_band_eV": 0.82, "below_conduction_band_eV": 4.02}, {"charges": "+2/+1", "above_valence_band_eV": 1.1, "below_conduction_band_eV": 3.74}, {"charges": "+1/-1", "above_valence_band_eV": 3.6, "below_conduction_band_eV": 1.24}]}, "ground_state": {"method": "r²SCAN", "program": "our DFT code", "energy_above_hull_meV_per_atom": 0, "magnetic_order": "none"}, "notes_on_the_results": {"notes": ["VASP then ran DD-RSH-CAM on five of the defect's structures and on the perfect cell, with the atoms held. Those are the states that were stable in r²SCAN or might become so, and the hybrid hasn't tested any other charge. The valence-band top is the perfect cell's highest level, moved by r²SCAN's step from its k-point to the true top, and the gap of 4.8 eV is DD-RSH-CAM's by our DFT code. DD-RSH-CAM's share of exact exchange falls from 100% at short range to 23% at long range, which is the inverse of the crystal's electronic permittivity, and is half way between at 0.3 Å.", "As the Fermi level rises through the gap, the defect's charge goes from +3 to +2, then +1, then −1. (+3/+2) lies 0.82 eV above the valence-band top and 4.02 eV below the conduction-band bottom. (+2/+1) lies 1.10 eV above the valence-band top and 3.74 eV below the conduction-band bottom. (+1/−1) lies 3.60 eV above the valence-band top and 1.24 eV below the conduction-band bottom. It takes more than one electron at once, but there the charge 0 lies 0.03 eV higher, so near that a negative U isn't shown.", "Counting from the valence-band top, the study from r²SCAN's energies, in HSE06's gap of 4.1 eV, has (+3/+2) at 0.23 eV; (+2/+1) at 0.54 eV; (+1/0) at 3.09 eV; (0/−1) at 3.20 eV. That puts (+3/+2) 3.85 eV, (+2/+1) 3.53 eV, (+1/0) 0.99 eV and (0/−1) 0.87 eV below HSE06's conduction-band bottom.", "At a charge of +3, its 2 nearest Si (at first 1.77 Å away) move about 0.25 Å outwards. At a charge of +2, with one unpaired electron and 62% of the atoms' spin on four N, its 2 nearest Si (at first 1.77 Å away) move about 0.1 Å outwards. At a charge of +1, its 2 nearest Si (at first 1.77 Å away) move by under 0.05 Å on average. At a charge of −1, its 2 nearest Si (at first 1.77 Å away) move by under 0.05 Å on average."]}, "run_times": {"this_property": ["Our DFT code, r²SCAN DFPT permittivity and Born charges with their ground state (16 atoms, 48 k-points, further k-points of its own for the field's response): 12 s on 16 vCPUs (AMD EPYC).", "Our DFT code, RPA@r²SCAN dielectric matrix at one q-point with its ground state (16 atoms, 4 k-points, 919 empty bands, 150 eV screening cutoff): 19 s on 16 vCPUs (AMD EPYC).", "Our DFT code, DD-RSH-CAM single point (16 atoms, 24 k-points): 33 s on 16 vCPUs (AMD EPYC).", "Our DFT code, DD-RSH-CAM's screened stand-in single point with band energies (16 atoms, 24 k-points, bands at 3 k-points): 80 s on 16 vCPUs (Intel Xeon).", "Our DFT code, r²SCAN single point (16 atoms, 48 k-points): 7 s on 4 vCPUs (AMD EPYC).", "Our DFT code, HSE06 single point with band energies (16 atoms, 24 k-points, bands at 3 k-points): 47 s on 16 vCPUs (AMD EPYC).", "Our DFT code, r²SCAN single point with band energies (16 atoms, 90 k-points, bands at 4 k-points): 13 s on 4 vCPUs (AMD EPYC).", "Our DFT code, r²SCAN DFPT Γ-point phonons, permittivity and Born charges with their ground state (16 atoms, 48 k-points, further k-points of its own for the field's response): 28 s on 16 vCPUs (AMD EPYC).", "pydefect, finite-size charge corrections, 17 runs: 2 to 4 s each on 4 vCPUs, summing to 48 s.", "Its runs, timed or not, include those on the perfect crystal, and the semilocal search for the defect's structures."]}}